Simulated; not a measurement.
{"formula": "Li2PHSe4", "space_group": "Pmn2_1", "property": "spin–orbit splittings at the band edges", "method": {"name": "r²SCAN with spin–orbit coupling", "program": "dft", "known_error": "In our tests on 11 semiconductors with no atom heavier than tellurium, r²SCAN's split-off energies were typically 5% under the measured ones (in Carrier and Wei, arXiv:cond-mat/0403409), while its gaps are usually too narrow, and its spin splittings have had only one test against measurement (Sakano et al., arXiv:1205.3005)."}, "notes": ["The bands, and so the gap, were made self-consistent with spin–orbit coupling, with no atom moved.", "Coordinates of k are in the reciprocal axes of the conventional cell.", "The remaining notes are on the crystal's structure and ground state.", "The gap in r²SCAN is typically 20 to 30% too narrow, by our tests."], "values": {"r²SCAN_gap_without_the_coupling_eV": 1.67, "r²SCAN_gap_with_the_coupling_eV": 1.67, "valence_top_at": "zone-boundary point k = (0, 0.5, 0)", "conduction_bottom_at": "near k = (0, 0, 0.38)", "valence_spin_splitting_meV": 0, "valence_spin_splitting_coefficient_α_eV_Å": 0.11, "conduction_spin_splitting_meV": 0}, "structure": {"cell": {"a": 8.789, "b": 6.661, "c": 6.483}, "sites": [["Li", "4b", 0.2366, 0.2037, 0], ["P", "2a", 0, 0.6841, 0.0296], ["H", "2a", 0, 0.4779, 0.6326], ["Se", "2a", 0, 0.3749, 0.1335], ["Se", "2a", 0, 0.6961, 0.6638], ["Se", "4b", 0.2128, 0.8311, 0.1106]], "relaxed_in": "r²SCAN", "starting_structure": "a calculated one from the Alexandria database"}, "ground_state": {"method": "r²SCAN", "program": "dft", "energy_above_hull_meV_per_atom": 65, "magnetic_order": "none"}, "notes_on_the_results": {"notes": ["Without the coupling, neither edge is a threefold level that lies clear of the other bands, so no split-off energy is given.", "Spins at the valence edge: the band's two branches lie within 1 meV of each other. Near the zone-boundary point k = (0, 0.5, 0) they part by 2αk, with a linear coefficient α of 0.11 eV Å along [0 1 0] and next to nothing across it. The spins keep mostly to one axis, along [1 0 0]. Their component along it makes up 99% of their squared length, with each direction of k weighted by its splitting squared. Rashba's pattern makes up 59% of the spins' squared length, with the same weights.", "Spins at the conduction edge: the band's two branches lie within 1 meV of each other. The edge lies 0.121 Å⁻¹ from the zone-boundary point k = (0, 0, 0.5), where time reversal makes them meet, and 80 meV lower than the band there. That is more than the splitting, so the edge has been moved by something else, and no linear coefficient describes it."]}, "run_times": {"this_property": ["r²SCAN+SOC single point with band energies (16 atoms, 24 k-points, with a search for the band edges over many further k-points): 40 s on 16 vCPUs (AMD EPYC)."]}}